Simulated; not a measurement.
{"formula": "Nb5Mn4Fe", "space_group": "P4/mmm", "property": "magnetic ground state among collinear orders", "method": {"name": "r²SCAN", "program": "dft", "known_error": "On metals of V to Ni other than oxides and halides in our tests, it told rightly whether a magnet has a net moment or is an antiferromagnet in 82 of 96, made strong magnets' net moments 14% too large on average, and gave moments to 13 of 22 that have no magnetic order. Its competing phases and elements may have used any of our builds. Put on one zero, their energies agreed within 0.13 meV per atom in nine of ten, but about one magnetic run in fifty ended in another state."}, "notes": ["The moments are spins alone, and a site's is that within a sphere whose radius is about 0.4 of its atom's shortest bond.", "A label such as Nb3 counts that element's sites, in the structure's order.", "The polarisation is averaged over about 0.1 eV.", "Moments that are too large can reverse the polarisation's sign, as they do in iron.", "r²SCAN puts the magnetic metals Cr, Fe and Co too low in energy beside many of their compounds, so one that has been made can seem unstable, most of all where that element is among its competing phases.", "In our tests r²SCAN made most magnetic metals' net moments too large, a few by over half. A weak moment can be several times too large, and even a large one may not be real."], "caution": "Some of these results are doubtful; see the notes after them.", "structure": {"cell": {"a": 3.056, "c": 15.28}, "sites": [["Nb", "1a", 0, 0, 0], ["Nb", "2g", 0, 0, 0.1996], ["Nb", "2g", 0, 0, 0.3989], ["Mn", "2h", 0.5, 0.5, 0.0997], ["Mn", "2h", 0.5, 0.5, 0.2995], ["Fe", "1d", 0.5, 0.5, 0.5]], "relaxed_in": "r²SCAN", "starting_structure": "a calculated one from the Alexandria database"}, "values": {"magnetic_order": "ferromagnetic", "kind_of_order_is_decided_in_this_method": false, "net_moment_μB_per_formula_unit": 1.04, "magnetisation_T": 0.085, "site_moments_μB": {"Nb3": -0.13, "Mn2": -0.12, "Fe": 1.77}, "spin_polarisation_at_fermi_level_percent": 41, "list_of_orders": [{"order": "parallel spins", "energy_meV_per_magnetic_atom": 0}, {"order": "spins opposed in none of the Fe–Fe pairs at 3.06 Å and all at 15.28 Å", "energy_meV_per_magnetic_atom": 4.9}, {"order": "spins opposed in half of the Fe–Fe pairs at 3.06 Å and all at 15.28 Å", "energy_meV_per_magnetic_atom": 20}, {"order": "spins opposed in 1/4 of the Fe–Fe pairs at 3.06 Å and none at 15.28 Å", "energy_meV_per_magnetic_atom": 27}, {"order": "spins opposed in all of the Fe–Fe pairs at 3.06 Å and none at 15.28 Å", "energy_meV_per_magnetic_atom": 74}]}, "ground_state": {"method": "r²SCAN", "program": "dft", "energy_above_hull_meV_per_atom": 78}, "notes_on_the_results": {"notes": ["By their coarse meshes of k-points, the list's energies can be several meV off.", "The magnetic order is undecided, since the lowest states are too close to rank with confidence. One of them has opposed spins and no net moment, and the values are for another.", "This is the lowest state found from 20 collinear starts. The list's distances and energies, per Fe, are from rougher runs with fewer k-points, on the structure relaxed from parallel spins. With the full k-points, and relaxed only where that promised a gain, the best other state lies 3.5 meV per Fe higher. The list leaves out further states, from +58 up."]}}